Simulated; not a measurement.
{"step": "the O vacancy + H₂ → 2 H on its cations", "site": "a vacancy of O", "place": "1.3 Å into the amorphous HfO₂ from interface 2, amorphous HfO₂ over amorphous SiO₂", "stack": "amorphous HfO₂ on amorphous SiO₂", "series": ["the reactions of one O vacancy (at O115, a vacancy of O) in a stack of amorphous HfO₂ on amorphous SiO₂, by the reagent"], "model": "The clean cell has 225 atoms and is 11.0 × 11.0 Å in the plane. It repeats 12 Å of amorphous HfO₂ and 12 Å of amorphous SiO₂, with no vacuum. The periodic stack has 12 Å of amorphous HfO₂ and 12 Å of amorphous SiO₂, with two abrupt interfaces and no hydrogen. Both glasses were melted and quenched together, with walls to keep their cations from mixing, on the learned potential NEP89, and then annealed on the learned potential PET-MAD, while a restraint kept the layers from polarising along the normal. This one was chosen from 12 that r²SCAN relaxed, by their energies, gaps, built-in fields and odd coordinations. r²SCAN aged it by keeping whichever of 441 local disturbances lowered it, and relaxed its atoms and its period at a fixed area. It is one model of many possible local structures.", "method": "Plane-wave PAW DFT in our DFT code, with waves that fade out about a cutoff of 510 eV and end at 561, the one k-point (¼, ¼, ¼) and 0.01 eV of Gaussian smearing. A model of springs sketched routes for this step, with its possible partners and the sides from which they meet. PET-MAD and another learned potential followed those, and proposed 2 routes. The meta-GGA r²SCAN took a single point at each one's top, and relaxed the ends of each, with all atoms free in a fixed lattice. It ran a climbing-image nudged elastic band of five inner images on 2 of them, and the one with about the lowest top is given, with a preference for the named bonds and for low ends. The screened hybrid HSE06 then relaxed that route's ends and band again. The values in the double range-separated hybrid HISS are single points on HSE06's structures. The values in r²SCAN+rVV10 and the GGA RPBE are single points on r²SCAN's structures. The periodic images of each stage's fitted dipole are removed by this study's own model of layered dielectrics. Every functional's start, top and end were solved with a search for lower electronic states. This is one step at one site of one model, and another mechanism can be lower. The energies have no vibrations, tunnelling or temperature.", "known_errors": "Against 10 measured activation energies of H₂'s reaction with dangling bonds and of the H's loss, with zero-point terms, HSE06 was 0.35 eV off on average (16% of their size). That missed our marks, but beat predicting no change between like cases. The others' mean misses were: HISS 0.36 eV (17%), r²SCAN 0.39 eV (18%). At the Si and Ge of a channel, its barriers counted from H₂ in the gas were on average 0.33 eV too low (21%), and its energies to free an H atom 0.48 eV too high (18%). Some of the measured barriers count from H₂ dissolved in the oxide, which could move that first error by 0.1 eV (6%) either way. Those are all in Si, SiGe, SiC or SiO₂, and no other material's, passivant's or step's energy was checked. In 162 cases drawn at random, a wider search from another seed found a top over 0.1 eV lower in r²SCAN for 11, by up to 1.05 eV (65% of its barrier). In 124 cases, VASP's r²SCAN barrier on the same structures differed by 0.01 eV on average (0.9%). A site alone was relaxed once from the clean stack's structure, with no search for lower forms. ", "conventions": "The reaction energy is the end's less the start's. Each is this route's own local minimum, with the reactants or the products side by side, and their lowest form can lie well under it. Atoms keep their numbers in the clean stack, but for added ones and the site's own H, which follow those, and z runs across the layers. Each near atom is given in one periodic image, so a bond may cross the cell's edge. An IAO charge is an atom's charge in our DFT code's intrinsic atomic orbitals.", "bonds_in_HSE06": {"broken": ["Hf22–O102", "Hf31–H227", "H226–H227"], "formed": ["Hf15–H227", "Hf21–H226", "Hf31–H226"]}, "barrier_eV": {"HSE06": 0.17, "HISS": 0.22, "r²SCAN": 0.1, "r²SCAN+rVV10": 0.09, "RPBE": 0.14}, "reverse_barrier_eV": {"HSE06": 2.36, "HISS": 2.59, "r²SCAN": 2.3, "r²SCAN+rVV10": 2.28, "RPBE": 2.01}, "reaction_energy_eV": {"HSE06": -2.19, "HISS": -2.37, "r²SCAN": -2.2, "r²SCAN+rVV10": -2.19, "RPBE": -1.88}, "eV over the neutral site alone and H₂ in the gas": {"start": {"HSE06": 1.5, "HISS": 1.5, "r²SCAN": 1.39, "r²SCAN+rVV10": 1.26, "RPBE": 1.73}, "end": {"HSE06": -0.69, "HISS": -0.87, "r²SCAN": -0.81, "r²SCAN+rVV10": -0.93, "RPBE": -0.15}}, "agreement_of_the_functionals": {"spread_of_the_barrier": "0.13 eV, or 76% of HSE06's barrier", "all_give_the_reaction_energy_one_sign": true}, "paths": {"HSE06": {"distance_along_it_angstrom": [0.0, 1.12, 1.98, 2.88, 3.75, 4.64, 5.5], "uncorrected_energy_eV": [0.0, 0.17, -0.86, -1.81, -1.89, -2.04, -2.19], "lengths_angstrom": {"Hf15–H227": [4.83, 4.06, 3.35, 2.77, 2.32, 2.04, 1.93], "Hf21–H226": [4.1, 3.51, 3.55, 3.26, 2.77, 2.2, 2.1], "Hf21–H227": [3.38, 2.62, 2.05, 2.05, 2.24, 2.5, 2.98], "Hf22–O102": [2.78, 2.81, 2.8, 2.85, 2.99, 3.04, 3.14], "Hf28–H226": [2.17, 1.97, 1.97, 1.92, 1.95, 1.95], "Hf31–H226": [3.06, 2.59, 2.44, 1.93, 1.93, 2.06, 2.07], "Hf31–H227": [2.47, 2.13, 2.01, 2.0, 2.08, 2.44, 2.92], "H226–H227": [0.76, 0.93, 1.69, 1.95, 1.97, 1.97, 2.1]}}, "r²SCAN": {"distance_along_it_angstrom": [0.0, 0.94, 1.79, 2.72, 3.56, 4.5, 5.42], "uncorrected_energy_eV": [0.0, 0.1, -0.78, -1.75, -1.88, -1.99, -2.2], "lengths_angstrom": {"Hf15–H227": [4.78, 4.14, 3.43, 2.85, 2.4, 2.06, 1.92], "Hf21–H226": [4.06, 3.57, 3.64, 3.31, 2.88, 2.31, 2.1], "Hf21–H227": [3.34, 2.7, 2.11, 2.04, 2.2, 2.52, 3.01], "Hf22–O102": [2.74, 2.76, 2.75, 2.79, 2.95, 3.02, 3.12], "Hf28–H226": [2.16, 1.96, 1.84, 1.96, 1.94, 1.94, 1.95], "Hf31–H226": [3.04, 2.69, 2.63, 2.0, 1.92, 2.02, 2.07], "Hf31–H227": [2.45, 2.19, 2.04, 2.01, 2.07, 2.39, 2.93], "H226–H227": [0.77, 0.9, 1.7, 1.93, 1.97, 1.98, 2.1]}}}, "hydrogen's_vibrations_in_r²SCAN": {"moving_atoms_with_all_others_held": ["H226", "H227"], "harmonic_modes_per_cm": {"start": [498, 642, 833, 982, 1320, 3858], "top": ["402i", 874, 1093, 1248, 1830, 2176], "end": [768, 924, 1075, 1217, 1650, 1755], "H₂ in the gas": [4437]}, "zero_point_energy_to_add_eV": {"barrier": {"H": -0.057, "D": -0.04}, "top_over_H₂_in_the_gas": {"H": 0.17, "D": 0.12}, "reverse_barrier": {"H": -0.01, "D": -0.007}, "reaction_energy": {"H": -0.046, "D": -0.033}}}, "rates": {"about": "Estimates as (kT/h) exp(−barrier/kT), with any zero-point term above, and with no entropy or tunnelling. They are for atoms that already lie as at that end, so the supply of a reactant isn't in them. A barrier under 0.15 eV has none, nor has a path with no top between its ends, or an end that is held or that lies over a dip. The isotope ratio is from the harmonic partition functions of the modes above. An error of 0.1 eV is a factor of 18 at 125 °C, and of 6 at 400 °C.", "forward at 125 °C": {"log10_per_second": {"HISS": 10.9}, "rate_over_that_with_D_for_every_moving_H": 2.1}, "forward at 400 °C": {"log10_per_second": {"HISS": 11.9}, "rate_over_that_with_D_for_every_moving_H": 1.9}, "reverse at 125 °C": {"log10_per_second": {"HSE06": -16.8, "HISS": -19.7, "r²SCAN": -16.1, "r²SCAN+rVV10": -15.8, "RPBE": -12.4}, "spread_in_decades": 7.3, "rate_over_that_with_D_for_every_moving_H": 1.2}, "reverse at 400 °C": {"log10_per_second": {"HSE06": -4.4, "HISS": -6.2, "r²SCAN": -4.0, "r²SCAN+rVV10": -3.8, "RPBE": -1.8}, "spread_in_decades": 4.4, "rate_over_that_with_D_for_every_moving_H": 1.3}}, "electrons_in_HSE06": {"gap of amorphous HfO₂, eV": 5.55, "start": {"iao_charges": {"H226": 0.09, "H227": -0.03, "Hf28": 1.25, "Hf21": 1.42, "Hf31": 1.34}, "localised orbitals over the valence edge of amorphous HfO₂": [{"eV": 2.95, "spin": "both", "filling": 1.0, "largest_shares": {"Hf28": 0.2, "Hf21": 0.16, "Hf31": 0.16, "H227": 0.1}}, {"eV": 5.72, "spin": "both", "filling": 0.0, "largest_shares": {"Hf21": 0.13, "Hf31": 0.09, "Hf28": 0.09, "H227": 0.05}}]}, "top": {"iao_charges": {"H226": -0.04, "H227": -0.06, "Hf28": 1.26, "Hf21": 1.46, "Hf31": 1.4}, "localised orbitals over the valence edge of amorphous HfO₂": [{"eV": 3.02, "spin": "both", "filling": 1.0, "largest_shares": {"H227": 0.21, "H226": 0.16, "Hf28": 0.12, "Hf21": 0.1}}, {"eV": 5.83, "spin": "both", "filling": 0.0, "largest_shares": {"Hf21": 0.17, "Hf28": 0.07, "Hf31": 0.06, "Hf32": 0.05}}]}, "end": {"iao_charges": {"H226": -0.28, "H227": -0.29, "Hf28": 1.42, "Hf21": 1.57, "Hf31": 1.52}, "localised orbitals over the valence edge of amorphous HfO₂": [{"eV": 0.62, "spin": "both", "filling": 1.0, "largest_shares": {"H227": 0.36, "H226": 0.1, "O92": 0.08, "O102": 0.06}}]}}, "ends_in_HSE06": {"start": [{"atom": "H226", "bonds_angstrom": {"H227": 0.763}}, {"atom": "H227", "bonds_angstrom": {"H226": 0.763, "Hf28": 2.054, "Hf31": 2.473}, "bond_angles_degrees": [88.3, 98.8, 135.1]}, {"atom": "Hf28", "bonds_angstrom": {"H227": 2.054, "O183": 2.071, "O75": 2.075, "O92": 2.084, "O216": 2.11, "O89": 2.342, "O212": 2.773}}, {"atom": "Hf21", "bonds_angstrom": {"O170": 2.022, "O187": 2.095, "O85": 2.128, "O102": 2.148, "O62": 2.269, "O208": 2.332}}, {"atom": "Hf31", "bonds_angstrom": {"O105": 2.055, "O187": 2.118, "O103": 2.163, "O223": 2.22, "O89": 2.29, "O85": 2.356, "O203": 2.403, "H227": 2.473}}], "end": [{"atom": "H226", "bonds_angstrom": {"Hf28": 1.949, "Hf31": 2.07, "Hf21": 2.1}, "bond_angles_degrees": [103.6, 119.6, 123.9]}, {"atom": "H227", "bonds_angstrom": {"Hf15": 1.927, "Hf28": 1.991}, "bond_angles_degrees": [169.3]}, {"atom": "Hf28", "bonds_angstrom": {"H226": 1.949, "H227": 1.991, "O183": 2.062, "O75": 2.068, "O92": 2.071, "O216": 2.117, "O89": 2.169}}, {"atom": "Hf21", "bonds_angstrom": {"O170": 1.915, "O187": 2.064, "H226": 2.1, "O102": 2.117, "O85": 2.169, "O62": 2.278, "O208": 2.353}}, {"atom": "Hf31", "bonds_angstrom": {"O105": 2.019, "H226": 2.07, "O187": 2.104, "O223": 2.164, "O103": 2.195, "O203": 2.213, "O89": 2.315, "O85": 2.425}}]}, "near_atoms_in_HSE06_angstrom": {"start": {"H227": [-0.67, 0.48, -0.21], "H226": [-1.43, 0.6, -0.21], "Hf28": [-1.04, -1.38, 0.59], "Hf31": [1.2, 1.16, 1.25], "O89": [-0.8, 0.42, 2.08], "O85": [1.95, 0.85, -0.96], "O75": [-1.52, -1.21, -1.43], "O223": [0.18, 2.45, -0.24], "Hf21": [2.23, -1.22, -0.54], "Si146": [0.9, 1.88, -1.65], "O118": [-0.09, 0.91, -2.52], "Si132": [-0.56, -0.67, -2.58], "O62": [0.81, -1.63, -2.26], "O187": [2.93, -0.05, 1.05], "O216": [0.04, -3.03, -0.16], "O183": [-2.95, -0.77, 1.13], "O178": [-2.75, 1.92, 0.27], "O103": [1.56, 0.12, 3.11], "O92": [-0.81, -2.74, 2.15], "Si150": [0.62, -3.22, -1.63], "O105": [0.48, 2.53, 2.59], "O102": [2.46, -2.67, 1.04], "Hf15": [2.68, -1.47, 2.67], "O208": [2.21, -3.39, -1.39], "Si145": [-4.06, 1.45, -0.62], "O203": [3.17, 2.46], "O212": [-3.06, -3.28, 0.6], "O170": [4.17, -1.61, -0.95], "Hf22": [0.62, -4.27, 2.37], "O55": [1.73, -3.16, 3.63]}, "top, those over 0.1 Å from the start": {"H227": [0.0, 0.0, 0.0], "H226": [-0.83, 0.39, -0.08], "Hf28": [-1.13, -1.44, 0.56], "O216": [-0.02, -3.12, -0.14]}, "end, those over 0.1 Å from the start": {"H227": [0.75, 1.89], "H226": [0.6, -0.31, 0.16], "Hf28": [-0.92, 0.82], "Hf31": [1.27, 1.31, 1.26], "O89": [-0.75, 0.46, 1.99], "O85": [2.06, 0.95, -1.01], "O75": [-1.44, -0.88, -1.13], "Hf21": [2.36, -1.16, -0.6], "Si132": [-0.58, -0.57, -2.43], "O62": [0.77, -1.59, -2.18], "O216": [0.1, -2.99, -0.06], "O183": [-2.87, -0.85, 1.26], "O103": [1.67, 0.3, 3.16], "O92": [-0.97, -2.9, 2.19], "O102": [2.68, -2.58, 0.93], "Hf15": [2.53, 2.64], "O212": [-3.15, -3.36, 0.66], "O170": [4.15, -1.44, -1.23], "Hf22": [0.51, -4.31, 2.41]}}, "other_routes_in_r²SCAN": ["It came to the given one's energies again."], "run_times": ["r²SCAN relaxation in our DFT code (225 atoms): 109 s on 16 vCPUs (AMD EPYC).", "r²SCAN single point with a search for lower states in our DFT code, 5 runs (224 to 226 atoms): 203 to 820 s each on 16 vCPUs (AMD EPYC, Intel Xeon).", "sketches of the reaction's routes from a model of springs: 4 s on 2 vCPUs (AMD EPYC).", "searches for saddles and their ends with a learned potential, and not DFT (226 atoms): 21 s on one shared H100.", "r²SCAN single point in our DFT code, 2 runs (226 atoms): 60 to 83 s each on 16 vCPUs (AMD EPYC, Intel Xeon).", "r²SCAN relaxation of a reaction's end in our DFT code, 5 runs (224 to 226 atoms): 166 to 375 s each on 16 vCPUs (AMD EPYC, Intel Xeon, Intel Xeon 6975P-C).", "search of the reaction's routes with the learned potential PET-MAD (226 atoms): 665 s on 16 vCPUs (Intel Xeon).", "r²SCAN elastic band in our DFT code, 2 runs (226 atoms): 1,420 to 1,892 s each on 16 vCPUs (AMD EPYC, Intel Xeon).", "HSE06 relaxation in our DFT code (225 atoms): 633 s on 16 vCPUs (AMD EPYC).", "HSE06 single point with a search for lower states in our DFT code (225 atoms): 48 s on one H200.", "HSE06 relaxation of a reaction's end in our DFT code, 2 runs (226 atoms): 627 to 1,183 s each on 16 vCPUs (AMD EPYC, Intel Xeon).", "HSE06 elastic band in our DFT code (226 atoms): 6,933 s on 32 vCPUs (Intel Xeon).", "HSE06 single point with a search for lower states in our DFT code, 4 runs (224 to 226 atoms): 47 to 50 s each on one H100.", "HSE06 relaxation of a reaction's end in our DFT code (224 atoms): 23 s on one H100.", "HISS single point with a search for lower states in our DFT code, 4 runs (224 to 226 atoms): 66 to 70 s each on one H100.", "HISS single point with a search for lower states in our DFT code (225 atoms): 75 s on one H200.", "RPBE single point with a search for lower states in our DFT code, 5 runs (224 to 226 atoms): 91 to 314 s each on 16 vCPUs (AMD EPYC, Intel Xeon).", "r²SCAN+rVV10 single point with a search for lower states in our DFT code, 5 runs (224 to 226 atoms): 117 to 911 s each on 16 vCPUs (AMD EPYC, Intel Xeon).", "r²SCAN displacements of hydrogen in our DFT code, 3 runs (226 atoms): 347 to 849 s each on 16 vCPUs (AMD EPYC, Intel Xeon)."]}